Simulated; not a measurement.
{"formula": "CePtCd", "space_group": "P-62m", "property": "Bader charges", "method": {"name": "r²SCAN, with Bader's analysis of the density", "program": "our DFT code", "known_error": "In our tests on over 100 crystals, our DFT code's and VASP's mean charges of an element differed by 0.01 e in the median, and by about 0.3 e at most, in perchlorates, where our DFT code's match a calculation with all the electrons."}, "notes": ["Sites are numbered by element in the order of the structure's list, and are given only where an element's atoms differ by 0.05 e or more.", "A Bader charge is not an oxidation state: in a salt it's usually smaller, and in an alloy it also counts how the atoms share the space.", "Our own script averages the atoms' charges, and gives any maximum of the density on a bond between two like atoms of a non-metal or metalloid to those atoms.", "Electrons between the atoms, as in an electride, count as an atom's unless the density has a maximum there.", "The values leave out spin–orbit coupling.", "The remaining notes are on the crystal's structure and ground state.", "r²SCAN leaves the 4f electron of trivalent Ce at the Fermi level, which can make an insulator a metal. A partly filled 4f shell has several states in r²SCAN, and a calculation can end in one that is up to 0.1 eV per atom above the lowest.", "r²SCAN can give a metal moments that are too large, or that the real one lacks, and can choose the wrong order."], "caution": "The crystal's structure or ground state is in some doubt; see the notes after the results.", "structure": {"cell": {"a": 7.679, "c": 4.069}, "sites": [["Ce", "3f", 0.4088, 0, 0], ["Pt", "1a", 0, 0, 0], ["Pt", "2d", "1/3", "2/3", 0.5], ["Cd", "3g", 0.7518, 0, 0.5]], "relaxed_in": "r²SCAN", "starting_structure": "a calculated one from the Materials Project"}, "values": {"mean_charges_e": {"Ce": 1.5, "Pt": -1.48, "Cd": -0.01}, "charges_of_unlike_sites_e": {"Pt1": -1.31, "Pt2": -1.57}, "mean_basin_volumes_Å3": {"Ce": 21.2, "Pt": 27.1, "Cd": 21.0}}, "ground_state": {"method": "r²SCAN", "program": "our DFT code", "energy_above_hull_meV_per_atom": 0, "magnetic_order": "ferromagnetic", "kind_of_order_is_decided_in_this_method": false}, "notes_on_the_results": {"notes": ["The remaining notes are on the crystal's structure and ground state.", "The magnetic order is undecided, since the lowest states are too close to rank with confidence."]}, "run_times": {"this_property": ["Our DFT code, r²SCAN single point with Bader charges, with its SCF unconverged (18 atoms, 224 k-points, spin-polarised): 23 min on 16 vCPUs (AMD EPYC).", "Our DFT code, r²SCAN single point with Bader charges (18 atoms, 224 k-points, spin-polarised): 77 min on 32 vCPUs (Intel Xeon).", "Together these used 47 vCPU-hours."]}}